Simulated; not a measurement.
{"formula": "Ca2MgWN4", "space_group": "Pmn2_1", "property": "piezoelectric response", "method": {"name": "r²SCAN, from the Berry phases and stresses of strained cells, the Born charges and the vibrations at Γ, at 0 K", "program": "dft", "known_error": "In our tests of r²SCAN on three crystals like wurtzite, d₃₃ was 2 to 20% from the measured one, and a soft crystal's coefficients, or those whose electrons' and atoms' parts largely cancel, can be much further off."}, "notes": ["The coefficients are the independent ones of one domain, in Voigt's notation, with x along a and y in the plane of a and b. e is for a held strain, and d for a free crystal. Both change sign in the inverted crystal.", "The values leave out spin–orbit coupling.", "The remaining notes are on the crystal's structure and ground state.", "The gap in r²SCAN is typically 20 to 30% too narrow, by our tests."], "values": {"largest_longitudinal_e_C_per_m2": null, "largest_longitudinal_d_pC_per_N": null, "largest_shear_d_pC_per_N": null, "size_of_hydrostatic_d_pC_per_N": null, "largest_longitudinal_g_mV_m_per_N": null, "largest_thickness_coupling_k2_percent": null, "largest_shear_thickness_coupling_k2_percent": null, "largest_clamped_film_e31f_C_per_m2": null, "largest_harvesting_figure_GPa": null, "e_C_per_m2": null, "d_pC_per_N": null}, "structure": {"cell": {"a": 7.071, "b": 6.418, "c": 5.427}, "sites": [["Ca", "4b", 0.2471, 0.1762, 0], ["Mg", "2a", 0, 0.3476, 0.4828], ["W", "2a", 0, 0.6616, 0.9754], ["N", "2a", 0, 0.3936, 0.104], ["N", "2a", 0, 0.6379, 0.6376], ["N", "4b", 0.2273, 0.8069, 0.0517]], "relaxed_in": "r²SCAN", "starting_structure": "a calculated one from the Alexandria database"}, "ground_state": {"method": "r²SCAN", "program": "dft", "energy_above_hull_meV_per_atom": 35, "magnetic_order": "none"}, "notes_on_the_results": {"notes": ["No reliable coefficients were found. With the atoms free, the lowest eigenvalue of the elastic constants, which counts a shear's constant twice, is −1.8 GPa. That rests on the vibration at 102 cm⁻¹, a small error in which would change it greatly, so the calculation can't tell whether the crystal is mechanically stable. The lowest eigenvalue belongs to the strain ε₆, with x along a and y in the plane of a and b. What the strained cells gave in r²SCAN follows. Those numbers are for a cell that is held in this shape, and don't count as results. Elastic constants, with the atoms free and no field: C₁₁ = 159, C₁₂ = 78.4, C₁₃ = 71.1, C₂₂ = 178, C₂₃ = 94.3, C₃₃ = 109, C₄₄ = 59.4, C₅₅ = 49.8 and C₆₆ = −0.9 GPa. Piezoelectric stress coefficients, with x along a and y in the plane of a and b: e₁₅ = 0.38, e₂₄ = 0.18, e₃₁ = 0.48, e₃₂ = 0.67 and e₃₃ = −1.32 C/m²."]}, "run_times": {"this_property": ["r²SCAN DFPT Γ-point phonons, permittivity and Born charges with their ground state (16 atoms, 48 k-points, further k-points of its own for the field's response): 67 s on 16 vCPUs (Intel Xeon).", "r²SCAN single point with Berry-phase polarisation, 7 runs (16 atoms, 80 k-points): 21 to 50 s each on 4 vCPUs (Intel Xeon), summing to 3.9 min.", "Together these used 34 vCPU-minutes."]}}